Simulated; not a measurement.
{"formula": "YOF", "space_group": "R-3m", "property": "a dopant's or impurity's charge states, levels and formation energy", "of": {"defect": "Br on O's site"}, "series": ["Guests on O's site in YOF (R-3m)", "Br on O's site in different crystals"], "results": {"r²SCAN": {"method": {"name": "r²SCAN supercell at one k-point, searched from several starting structures in PBEsol, corrected for its size, and set against HSE06's band edges, with the energies of the states that are stable or nearly so from a larger supercell of 132 atoms", "program": "VASP 6.6.1 for the supercells and the alignment of the band edges, and our DFT code for the host's permittivities, gap in HSE06 and competing phases, with our own scripts for the search, the relaxations and the size correction", "known_error": "As it's run here, 16 levels of single donors were 0.12 eV from measured ones on average, or 39% of their mean depth. It gave no value for 4 more, which may be the harder ones. The tests of the method as it's run here weren't blind: the calculation, and our rules for which values count, were refined after results on those cases had been seen, though nothing was fitted to them. With earlier builds and no larger supercell, a blind test missed our pass mark on 20 donors, whose depths were 0.15 eV from measured ones on average (75% of the mean depth). Formation energies were checked only for 8 interstitial 3d metals in Si, and were 0.43 eV (16%) from measured ones on average, and mostly too low.", "formation_energies": "They are VASP's, all lowered by 0.15 eV, which is our DFT code's difference from it on single points at a charge of +1, each with its own elements. That is because VASP's PAW files here are lighter."}, "values": {"host_band_gap_in_HSE06_eV": 6.64, "stable_charges": null, "transition_levels": [{"charges": "+1/0", "above_valence_band_eV": null, "below_conduction_band_eV": null}, {"charges": "0/-1", "above_valence_band_eV": null, "below_conduction_band_eV": null}], "formation_energy_with_fermi_level_at_valence_band_top_eV": {"+1": -1.5, "0": null, "-1": 9.92}, "formation_energy_with_fermi_level_in_mid_gap_eV": 1.82, "growth_for_these_energies": {"favours_the_defect": "most", "chemical_potentials_from_elements_at_0_K_eV": {"Br": -3.09, "O": -6.61}, "in_equilibrium_with": ["elemental Y", "solid YOBr from the Materials Project", "solid Y₃O₂F₅ (structure by analogy)"]}, "unpaired_electrons": {"+1": 0, "0": 1, "-1": 0}}, "bader_charges": {"method": "Bader's partition of r²SCAN's density in our DFT code, on VASP's structures and spins, in units of e. They are usually much smaller than formal charges.", "by_the_cell's_charge": {"+1": {"guest": -0.65, "atom_that_it_replaces": -1.44, "nearest_neighbours": [{"element": "Y", "count": 4, "mean_charge": 2.25, "in_the_perfect_crystal": 2.29}, {"element": "O", "count": 3, "mean_charge": -1.44, "in_the_perfect_crystal": -1.44}, {"element": "F", "count": 3, "mean_charge": -0.84, "in_the_perfect_crystal": -0.85}]}, "−1": {"guest": -0.68, "atom_that_it_replaces": -1.44, "nearest_neighbours": [{"element": "Y", "count": 4, "mean_charge": 2.07, "in_the_perfect_crystal": 2.29}, {"element": "O", "count": 3, "mean_charge": -1.46, "in_the_perfect_crystal": -1.44}, {"element": "F", "count": 3, "mean_charge": -0.85, "in_the_perfect_crystal": -0.85}]}, "−2": {"guest": -0.69, "atom_that_it_replaces": -1.44, "nearest_neighbours": [{"element": "Y", "count": 4, "mean_charge": 1.98, "in_the_perfect_crystal": 2.29}, {"element": "O", "count": 3, "mean_charge": -1.47, "in_the_perfect_crystal": -1.44}, {"element": "F", "count": 3, "mean_charge": -0.85, "in_the_perfect_crystal": -0.85}]}, "−3": {"guest": -0.7, "atom_that_it_replaces": -1.44, "nearest_neighbours": [{"element": "Y", "count": 4, "mean_charge": 1.88, "in_the_perfect_crystal": 2.29}, {"element": "O", "count": 3, "mean_charge": -1.47, "in_the_perfect_crystal": -1.44}, {"element": "F", "count": 3, "mean_charge": -0.85, "in_the_perfect_crystal": -0.85}]}}}, "second_code": {"method": "Our DFT code repeated the stable states in r²SCAN as single points on VASP's structures and spins, with its own PAW files and its own energies of the elements. It then searched each for a lower electronic state, with the spin free and the atoms held. The structures, the band edges, any change in a larger supercell and any hydrogen-like estimate are taken from the first calculation, so those aren't checked. For a localised carrier only the closed shell at its structure was repeated, since its energy is taken from that.", "formation_energy_from_the_elements_in_mid_gap": {"VASP_eV": 5.48, "dft_eV": 5.34, "difference_as_percent": -2.7}, "search_by_charge": {"+1": "It found no state more than 0.05 eV lower.", "−1": "It found no state more than 0.05 eV lower.", "−2": "It found no state more than 0.05 eV lower.", "−3": "It found no state more than 0.05 eV lower."}}}, "HSE06": {"method": {"name": "HSE06 supercell at one k-point, with the atoms relaxed from where r²SCAN left them after a search in PBEsol, and corrected for its size, with r²SCAN's changes of energy in a larger supercell of 132 atoms", "program": "Our DFT code, after the semilocal runs in VASP 6.6.1, with our own scripts for the search, the relaxations and the size correction", "known_error": "As it's run here, 19 levels of single donors were 0.10 eV from measured ones on average, or 32% of their mean depth. It gave no value for 1 more, which may be the harder ones. The tests of the method as it's run here weren't blind: the calculation, and our rules for which values count, were refined after results on those cases had been seen, though nothing was fitted to them. With an earlier build of VASP, no larger supercell and the atoms held, a blind test missed our pass mark on 20 donors, whose depths were 0.13 eV from measured ones on average (59% of the mean depth)."}, "values": {"host_band_gap_eV": 6.64, "stable_charges": [1, 0, -1], "further_charges_may_be_stable": true, "transition_levels": [{"charges": "+1/0", "above_valence_band_eV": 5.57, "below_conduction_band_eV": 1.07}, {"charges": "0/-1", "above_valence_band_eV": 5.94, "below_conduction_band_eV": 0.7}], "capture_of_a_carrier": {"charge_before": 0, "captures": "hole", "zero_phonon_line_eV": 5.57, "relaxation_energy_eV": 1.21, "mean_phonon_energy_meV": 58, "huang_rhys_factor": 20.8, "classical_barrier_to_nonradiative_capture_eV": 3.94, "emission_peak_if_radiative_eV": 4.36, "emission_width_at_300_K_eV": 0.69}}}, "DD-RSH-CAM": {"method": {"name": "DD-RSH-CAM supercell at one k-point, with the atoms relaxed from where r²SCAN left them after a search in PBEsol, and corrected for its size, with r²SCAN's changes of energy in a larger supercell of 132 atoms", "program": "Our DFT code, after the semilocal runs in VASP 6.6.1, with our own scripts for the search, the relaxations and the size correction", "known_error": "As it's run here, 20 levels of single donors were 0.15 eV from measured ones on average, or 50% of their mean depth, and mostly too deep. The tests of the method as it's run here weren't blind: the calculation, and our rules for which values count, were refined after results on those cases had been seen, though nothing was fitted to them. With an earlier build of VASP, no larger supercell and the atoms held, a blind test missed our pass mark on 17 donors, whose depths were 0.19 eV from measured ones on average (79% of the mean depth)."}, "values": {"host_band_gap_eV": 8.52, "stable_charges": [1, 0, -1], "further_charges_may_be_stable": true, "transition_levels": [{"charges": "+1/0", "above_valence_band_eV": 6.82, "below_conduction_band_eV": 1.7}, {"charges": "0/-1", "above_valence_band_eV": 7.23, "below_conduction_band_eV": 1.29}], "capture_of_a_carrier": {"charge_before": 0, "captures": "hole", "zero_phonon_line_eV": 6.82, "relaxation_energy_eV": 1.24, "mean_phonon_energy_meV": 60, "huang_rhys_factor": 20.7, "classical_barrier_to_nonradiative_capture_eV": 6.28, "emission_peak_if_radiative_eV": 5.58, "emission_width_at_300_K_eV": 0.71}}}}, "formation_energy_from_the_elements_in_mid_gap": {"about": "The guest comes from its element at 0 K, and any atom that it replaces returns to its own, so no compound limits their chemical potentials. The Fermi level is in the middle of HSE06's gap, and each method has its own lowest charge there. The elements have r²SCAN's structures and magnetic orders in each method, but for weak moments and moves worth under 0.05 eV, and any change that r²SCAN found in a larger supercell is added in each. Unless it's noted otherwise, the r²SCAN and rev-vdW-DF2 values are VASP's, shifted by our DFT code's difference from it on single points in r²SCAN. The HSE06 value comes from the same code and supercells as its levels, with no dispersion forces. The rev-vdW-DF2 value comes from single points in VASP on r²SCAN's structures and spins, at each charge within 0.5 eV of the lowest in r²SCAN. HSE06's and rev-vdW-DF2's formation energies haven't been checked against measurements.", "r²SCAN": {"program": "VASP, shifted towards our DFT code", "charge": 1, "energy_eV": 5.34}, "HSE06": {"program": "our DFT code", "charge": 1, "energy_eV": 5.07, "by_charge_with_fermi_level_at_valence_band_top_eV": {"+1": 1.75, "0": 7.32, "−1": 13.26}}, "rev-vdW-DF2": {"program": "VASP, shifted towards our DFT code", "charge": 1, "energy_eV": 5.44}, "agreement": {"on_the_sign": "they agree", "spread_eV": 0.37, "spread_as_percent_of_the_mean_size": 7}}, "explaining_quantities": {"about": "These are for the first supercell, and the charges that came out stable, except those whose energy is only an estimate. Each functional relaxes from the last one's structure, and stops once it's predicted to gain under 8 meV more (16 in r²SCAN, after its first step), so distances may be a few hundredths of an Å off its own minimum, or still the last one's. One k-point can split bonds that should be equal, by as much as 6% for a soft centre in a narrow gap, and so a splitting of that size doesn't show a real distortion. A guest's move off its site may be false too. Orbitals are Kohn–Sham ones at the supercell's one k-point, which misses the band edges, and count from that functional's own valence-band top with no correction for the cell's charge, so they aren't transition levels. The nearest atoms needn't all be bonded.", "host_band_edges_on_r²SCAN's_structure_with_the_mean_potentials_aligned": {"r²SCAN": {"valence_band_top_eV": 0.0, "conduction_band_bottom_eV": 5.5}, "HSE06": {"valence_band_top_eV": -0.74, "conduction_band_bottom_eV": 5.89}}, "host_static_permittivity_in_r²SCAN_principal_values": [11.8, 12.6, 12.6], "r²SCAN": {"moments_and_shares": "within VASP's atomic spheres", "nearest_atoms_of_the_replaced_atom_Å": {"Y": [2.26, 2.26, 2.26, 2.27], "F": [2.72, 2.72, 2.72], "O": [2.78, 2.78, 2.78]}, "by_charge": {"+1": {"is_settled": false, "no_atom_moved_in_this_functional": true, "nearest_atoms_Å": {"Y": [2.61, 2.61, 2.61, 2.85], "F": [2.68, 2.71, 2.72], "O": [2.99, 3.01, 3.02]}, "guest_off_its_site_Å": 0.44, "largest_move_of_a_host_atom_Å": 0.42, "the_cell's_moment_μB": 0, "highest_filled_orbital": {"eV": -0.1, "percent_on_the_guest": 1}, "lowest_empty_orbital": {"eV": 5.33, "percent_on_the_guest": 2}}, "0": {"is_settled": false, "nearest_atoms_Å": {"Y": [2.62, 2.62, 2.84], "F": [2.68, 2.7, 2.73], "O": [2.95, 3.03, 3.03]}, "guest_off_its_site_Å": 0.43, "largest_move_of_a_host_atom_Å": 0.53, "percent_of_the_trapped_carrier_on_the_guest": 1}, "-1": {"is_settled": false, "nearest_atoms_Å": {"Y": [2.62, 2.63, 2.66, 2.86], "F": [2.69, 2.7, 2.75, 3.27], "O": [2.91, 3.04, 3.05]}, "guest_off_its_site_Å": 0.44, "largest_move_of_a_host_atom_Å": 0.57, "the_cell's_moment_μB": 0, "highest_filled_orbital": {"eV": 4.35, "percent_on_the_guest": 1}, "lowest_empty_orbital": {"eV": 5.48, "percent_on_the_guest": 2}}, "-2": {"is_settled": false, "nearest_atoms_Å": {"Y": [2.65, 2.66, 2.88], "F": [2.66, 2.74, 2.75, 3.28], "O": [2.94, 3.0, 3.07]}, "guest_off_its_site_Å": 0.46, "largest_move_of_a_host_atom_Å": 0.52, "the_cell's_moment_μB": 1, "moment_on_the_guest_μB": 0.0, "highest_filled_orbital": {"eV": 4.41, "percent_on_the_guest": 1}, "lowest_empty_orbital": {"eV": 5.24, "percent_on_the_guest": 1}}, "-3": {"is_settled": false, "nearest_atoms_Å": {"Y": [2.63, 2.68, 2.69, 2.9], "F": [2.66, 2.75, 2.75, 3.29], "O": [2.95, 2.96, 3.09]}, "guest_off_its_site_Å": 0.47, "largest_move_of_a_host_atom_Å": 0.55, "the_cell's_moment_μB": 0, "highest_filled_orbital": {"eV": 4.33, "percent_on_the_guest": 1}, "lowest_empty_orbital": {"eV": 5.62, "percent_on_the_guest": 2}}}}, "HSE06": {"moments_and_shares": "Hirshfeld's and Voronoi's, in our DFT code", "nearest_atoms_of_the_replaced_atom_Å": {"Y": [2.26, 2.26, 2.26, 2.26], "F": [2.72, 2.72, 2.72], "O": [2.78, 2.78, 2.78]}, "by_charge": {"+1": {"no_atom_moved_in_this_functional": true, "nearest_atoms_Å": {"Y": [2.61, 2.61, 2.61, 2.83], "F": [2.69, 2.71, 2.72], "O": [2.98, 3.01, 3.02]}, "guest_off_its_site_Å": 0.44, "largest_move_of_a_host_atom_Å": 0.42, "the_cell's_moment_μB": 0, "highest_filled_orbital": {"eV": -0.11, "percent_on_the_guest": 1}, "lowest_empty_orbital": {"eV": 6.44, "percent_on_the_guest": 4}}, "0": {"nearest_atoms_Å": {"Y": [2.65, 2.85], "F": [2.69, 2.71, 2.74, 3.3], "O": [2.92, 3.03, 3.03]}, "guest_off_its_site_Å": 0.44, "largest_move_of_a_host_atom_Å": 0.54, "the_cell's_moment_μB": 1, "moment_on_the_guest_μB": 0.01, "highest_filled_orbital": {"eV": 4.72, "percent_on_the_guest": 1}, "lowest_empty_orbital": {"eV": 6.33, "percent_on_the_guest": 2}}, "-1": {"nearest_atoms_Å": {"Y": [2.86], "F": [2.69, 2.7, 2.75, 3.28], "O": [2.9, 3.03, 3.04]}, "guest_off_its_site_Å": 0.45, "largest_move_of_a_host_atom_Å": 0.57, "the_cell's_moment_μB": 0, "highest_filled_orbital": {"eV": 4.91, "percent_on_the_guest": 1}, "lowest_empty_orbital": {"eV": 6.62, "percent_on_the_guest": 3}}, "-2": {"is_settled": false, "nearest_atoms_Å": {"Y": [2.66, 2.68, 2.88], "F": [2.67, 2.74, 2.75, 3.28], "O": [2.94, 2.99, 3.07]}, "guest_off_its_site_Å": 0.47, "largest_move_of_a_host_atom_Å": 0.53, "the_cell's_moment_μB": 1, "moment_on_the_guest_μB": 0.01, "highest_filled_orbital": {"eV": 4.92, "percent_on_the_guest": 1}, "lowest_empty_orbital": {"eV": 6.35, "percent_on_the_guest": 2}}, "-3": {"is_settled": false, "nearest_atoms_Å": {"Y": [2.68, 2.69, 2.9], "F": [2.67, 2.75, 2.75, 3.29], "O": [2.95, 2.96, 3.08]}, "guest_off_its_site_Å": 0.48, "largest_move_of_a_host_atom_Å": 0.56, "the_cell's_moment_μB": 0, "highest_filled_orbital": {"eV": 4.9, "percent_on_the_guest": 1}, "lowest_empty_orbital": {"eV": 6.73, "percent_on_the_guest": 4}}}}, "DD-RSH-CAM": {"moments_and_shares": "Hirshfeld's and Voronoi's, in our DFT code", "nearest_atoms_of_the_replaced_atom_Å": {"Y": [2.26, 2.26, 2.26, 2.26], "F": [2.72, 2.72, 2.72], "O": [2.77, 2.77, 2.77]}, "by_charge": {"+1": {"nearest_atoms_Å": {"Y": [2.61, 2.62, 2.62, 2.85], "F": [2.71, 2.73, 2.74], "O": [2.99, 3.02, 3.03]}, "guest_off_its_site_Å": 0.45, "largest_move_of_a_host_atom_Å": 0.43, "the_cell's_moment_μB": 0, "highest_filled_orbital": {"eV": -0.12, "percent_on_the_guest": 1}, "lowest_empty_orbital": {"eV": 8.32, "percent_on_the_guest": 4}}, "0": {"nearest_atoms_Å": {"Y": [2.87], "F": [2.71, 2.73, 2.76, 3.28], "O": [2.95, 3.05, 3.05]}, "guest_off_its_site_Å": 0.46, "largest_move_of_a_host_atom_Å": 0.54, "the_cell's_moment_μB": 1, "moment_on_the_guest_μB": 0.01, "highest_filled_orbital": {"eV": 5.39, "percent_on_the_guest": 1}, "lowest_empty_orbital": {"eV": 8.2, "percent_on_the_guest": 3}}, "-1": {"nearest_atoms_Å": {"Y": [2.67, 2.89], "F": [2.71, 2.73, 2.77, 3.27], "O": [2.92, 3.06, 3.06]}, "guest_off_its_site_Å": 0.48, "largest_move_of_a_host_atom_Å": 0.6, "the_cell's_moment_μB": 0, "highest_filled_orbital": {"eV": 5.6, "percent_on_the_guest": 1}, "lowest_empty_orbital": {"eV": 8.46, "percent_on_the_guest": 4}}, "-2": {"is_settled": false, "nearest_atoms_Å": {"Y": [2.65, 2.67, 2.69, 2.91], "F": [2.69, 2.76, 2.76, 3.27], "O": [2.95, 3.01, 3.08]}, "guest_off_its_site_Å": 0.48, "largest_move_of_a_host_atom_Å": 0.55, "the_cell's_moment_μB": 1, "moment_on_the_guest_μB": 0.01, "highest_filled_orbital": {"eV": 5.6, "percent_on_the_guest": 1}, "lowest_empty_orbital": {"eV": 8.22, "percent_on_the_guest": 2}}, "-3": {"is_settled": false, "nearest_atoms_Å": {"Y": [2.66, 2.69, 2.7, 2.94], "F": [2.68, 2.78, 2.78, 3.27, 3.31], "O": [2.96, 2.98, 3.1]}, "guest_off_its_site_Å": 0.51, "largest_move_of_a_host_atom_Å": 0.57, "the_cell's_moment_μB": 0, "highest_filled_orbital": {"eV": 5.6, "percent_on_the_guest": 1}, "lowest_empty_orbital": {"eV": 8.6, "percent_on_the_guest": 4}}}}}, "structure": {"host": {"relaxed_in": "r²SCAN", "relaxed_by": "our DFT code", "cell": {"a": 3.796, "c": 18.899}, "sites": [["Y", "6c", 0, 0, 0.2415], ["O", "6c", 0, 0, 0.1213], ["F", "6c", 0, 0, 0.3695]], "starting_structure": "a measured one from the Crystallography Open Database"}, "defect_in_r²SCAN": {"supercell_vectors_Å": [[7.592, -6.575, 0.0], [-7.592, -2.192, 6.3], [-1.898, -7.671, -6.3]], "the_16_nearest_atoms_from_the_guest_by_charge_Å": {"+1, not settled": [["Y", -2.24, 1.33, -0.17], ["Y", -0.03, -2.6, -0.17], ["Y", 2.24, 1.33, -0.18], ["F", 2.06, -1.19, -1.24], ["F", 0.02, 2.42, -1.22], ["F", -2.04, -1.3, -1.24], ["Y", 0.0, 0.0, 2.85], ["O", 0.0, -2.15, 2.08], ["O", 1.88, 1.1, 2.09], ["O", -1.89, 1.1, 2.09], ["F", -1.92, 1.08, -2.43], ["F", 1.97, 1.11, -2.46], ["F", 0.02, -2.3, -2.47], ["O", -3.85, 0.01, 0.42], ["O", 3.88, 0.06, 0.45], ["O", 1.88, -3.4, 0.44]], "0, not settled": [["Y", -2.23, 1.36, -0.19], ["Y", 2.22, 1.38, -0.2], ["Y", -0.02, -2.64, -0.1], ["F", 2.13, -1.03, -1.26], ["F", -2.12, -1.11, -1.26], ["F", 0.05, 2.45, -1.21], ["Y", 0.0, 0.09, 2.84], ["O", 0.0, -2.04, 2.13], ["O", 1.87, 1.17, 2.08], ["O", -1.88, 1.17, 2.08], ["F", 0.01, -2.22, -2.44], ["F", -1.9, 1.18, -2.47], ["F", 1.96, 1.2, -2.49], ["O", 2.0, -3.26, 0.4], ["O", -2.03, -3.29, 0.43], ["O", -3.87, 0.1, 0.43]], "-1, not settled": [["Y", -2.22, 1.39, -0.18], ["Y", 2.21, 1.41, -0.2], ["Y", -0.02, -2.66, -0.05], ["F", 2.16, -0.97, -1.27], ["F", -2.12, -1.09, -1.27], ["F", 0.08, 2.47, -1.2], ["Y", 0.01, 0.13, 2.85], ["O", 0.01, -1.96, 2.16], ["O", -1.86, 1.2, 2.08], ["O", 1.88, 1.2, 2.08], ["F", 0.02, -2.2, -2.42], ["F", -1.89, 1.19, -2.45], ["F", 1.98, 1.23, -2.49], ["O", 2.05, -3.2, 0.37], ["O", -2.07, -3.24, 0.41], ["O", -3.86, 0.14, 0.43]], "-2, not settled": [["Y", -2.28, 1.32, -0.19], ["Y", 2.23, 1.42, -0.08], ["Y", -0.07, -2.66, -0.05], ["F", 2.0, -1.21, -1.27], ["F", -2.19, -1.09, -1.22], ["F", -0.17, 2.45, -1.23], ["Y", -0.09, 0.07, 2.88], ["O", -0.07, -2.01, 2.15], ["O", 1.75, 1.13, 2.16], ["O", -1.94, 1.14, 2.09], ["F", 1.91, 1.17, -2.39], ["F", -0.12, -2.26, -2.43], ["F", -2.0, 1.12, -2.47], ["O", 3.81, 0.03, 0.43], ["O", 1.97, -3.3, 0.42], ["O", -2.13, -3.27, 0.4]], "-3, not settled": [["Y", -2.28, 1.31, -0.18], ["F", 2.02, -1.16, -1.27], ["Y", 2.26, 1.44, -0.03], ["Y", -0.12, -2.68, -0.04], ["F", -0.16, 2.45, -1.23], ["F", -2.18, -1.18, -1.2], ["Y", -0.12, 0.05, 2.9], ["O", -0.1, -2.02, 2.15], ["O", 1.68, 1.1, 2.18], ["O", -1.96, 1.13, 2.09], ["F", 1.92, 1.19, -2.39], ["F", -0.1, -2.26, -2.42], ["F", -1.98, 1.08, -2.43], ["O", 3.81, -0.03, 0.41], ["O", 1.94, -3.29, 0.39], ["O", 1.76, 3.51, 0.38]]}}}, "notes": {"on all the methods": ["Charges from +1 to −3 were calculated, in a supercell of 66 atoms whose images lie 10.0 Å apart. There, at one mean-value k-point, away from Γ, VASP relaxed 64 defect structures with PBEsol, and then, with r²SCAN, the best at each charge that the defect held. A relaxation stops, often at its first step in the second functional, once it is predicted to gain under 4 meV more in the first or 8 meV in the second (16 after its first step), and that gain is counted. One that runs out of steps may have up to 50 meV left. The size correction (after Kumagai and Oba) uses a static permittivity of 11.8 to 12.6 by axis. Of the structures in PBEsol, 44 began from random distortions, at charges of +1, 0, −1, −2 and −3. Where PBEsol left other forms near the best there, the lowest few were relaxed in r²SCAN too. That stage found no clearly lower state that is counted. Since the first supercell's size can decide between close structures, two more of them, at charges of −1 and −3, were relaxed in r²SCAN in a larger one too. No clearly lower state came of that.", "Only the nearest neighbours are listed, so longer bonds may be left out.", "Every value leaves out spin–orbit coupling, which in r²SCAN hardly changes the host's gap.", "The host was relaxed with its symmetry kept. On a coarser k-mesh that both codes took, VASP's gap with the supercell's PAW files differs from our DFT code's in HSE06 by −0.002 eV (+0.0%), and in DD-RSH-CAM by +0.013 eV (+0.2%).", "DD-RSH-CAM's share of exact exchange comes from the electronic permittivity in r²SCAN, and wasn't made self-consistent. Fitted to the screening in the random-phase approximation on r²SCAN's bands, its inverse range is 1.47 Å⁻¹.", "The search can still miss a lower structure. In 91 settled defects of a random sample, twelve further random starting structures at each charge that they held lowered the least energy at some Fermi level by over 0.1 eV in 11, in r²SCAN's first supercell. The median of those falls was 0.4 eV (17% of the gap), and the largest 1.9 eV. Counting unstable charges too, 27 of 424 states fell by over 0.1 eV. This record's values include no such further random structures.", "To scale any error here, 0.1 eV is 1.5% of this crystal's gap in HSE06. The tests and other runs of ours that the methods' notes cite mostly used earlier builds of the programs."], "on r²SCAN": ["Aligned by the mean electrostatic potential, HSE06's valence-band top lies 0.74 eV below r²SCAN's, and its conduction-band bottom 0.39 eV above r²SCAN's, whose gap is 5.50 eV with the supercell's settings. Unless it is said below, a deep level stays put while those edges move, so its depth changes by that edge's shift.", "With r²SCAN, VASP also relaxed the states that are stable or nearly so in a larger supercell, of 132 atoms whose images lie 12.8 Å apart, and corrected them likewise. That changed their energies by −0.09 eV at +1, −0.01 eV at 0, −0.09 eV at 0 with the electron trapped, +0.06 eV at −1, +0.16 eV at −2 and +0.34 eV at −3. The results include those changes, while the structures and the relaxation that follows a capture are the first cell's. Any other charge takes the change of the nearest one that was repeated without a trapped carrier. Counting from the valence-band top, the first cell alone gave (+1/0) at 5.36 eV; (0/−1) unsettled at 5.92 eV; (−1/−2) at 5.97 eV; (−2/−3) at 6.10 eV. Not all of that is settled. A still larger cell might move (−1/−2) and (−2/−3) by up to as much again, either way.", "The charges' crossing (+1/−1) lies 5.71 eV above the valence-band top.", "At a charge of +1, it has 4 Y at 2.61 to 2.85 Å, 3 F at 2.68 to 2.72 Å and 3 O at 2.99 to 3.02 Å, where O had 4 Y at 2.26 Å, 3 F at 2.72 Å and 3 O at 2.78 Å, and lies 0.4 Å off the site. At a charge of −1, it has 4 Y at 2.62 to 2.86 Å, 3 F at 2.69 to 2.75 Å and 3 O at 2.91 to 3.05 Å, where O had 4 Y at 2.26 Å, 3 F at 2.72 Å and 3 O at 2.78 Å, and lies 0.4 Å off the site. At a charge of −3, it has 4 Y at 2.63 to 2.90 Å, 3 F at 2.66 to 2.75 Å and 3 O at 2.95 to 3.09 Å, where O had 4 Y at 2.26 Å, 3 F at 2.72 Å and 3 O at 2.78 Å, and lies 0.5 Å off the site. At a charge of 0 the defect has the localised electron. 31% of its orbital is on one Y, with 21% in all on two more Y nearby. The first Y's 3 bonds to O, of 2.16 to 2.29 Å, lengthen by 0.01 Å, its 4 bonds to F, of 2.22 to 2.75 Å, lengthen by between 0.02 and 0.22 Å, and its bond to Br, of 2.61 Å, lengthens by 0.03 Å.", "The following capture's numbers are only for information, and aren't settled, since the energy of one of its two charges isn't. At a charge of 0 the defect can capture a hole from the valence-band top, which frees 5.36 eV. The atoms then move, by 2.5 amu^½ Å in mass-weighted distance, and give 1.11 eV to phonons, so the emission peaks at 4.25 eV. Of that relaxation, 0.33 eV is the correction for the cell's size, mostly for the ions' polarisation beyond it. The motion and its forces are only those within the cell. By the forces that set off that motion, the phonons' mean energy is 57 meV, and so the Huang–Rhys factor is 20. That makes the band 0.59 eV wide at half its height in the cold, and 0.66 eV at 300 K. The two states' parabolas cross 4.1 eV up, which is the classical barrier to capture without light. Any error in HSE06's gap passes into these energies.", "At a charge of 0 the electron is loosely trapped. In our tests such ones came out up to 1.1 eV deeper than in HSE06, so that charge's energy and levels aren't settled. A charge more negative than −1 would be unusual for this defect, and isn't counted. Its last electrons may be trapped on the host's atoms beside it. Whether a charge more negative than −1 is stable isn't known, since that turns on an energy that this method can't give.", "These numbers aren't settled, and are only for information. The charges that came out stable are +1, 0, −1, −2 and −3. With the Fermi level at the valence-band top, the formation energy came out at 3.86 eV at a charge of 0, 16.00 eV at −2 and 22.28 eV at −3. A localised carrier's energy is from an orbital of the distorted cell without it, and moves with its band edge from r²SCAN to HSE06. Counted from the valence-band top, the runs put the level (+1/0) at 5.36 eV, the level (0/−1) at 6.07 eV, the level (−1/−2) at 6.08 eV and the level (−2/−3) at 6.28 eV.", "Br₂, F₂ and O₂ are taken as no richer than at 1000 K and 1 bar, and all else is at 0 K. With the Fermi level less than 1.50 eV above the valence-band top its energy is below zero, so it would form until it had pushed the Fermi level back.", "The supercell's shape and volume were held, and the strain around this Br reaches its images, so the formation energies may be too high or too low.", "HSE06 often makes so wide a gap too narrow, by a few tenths of an eV or, in the widest, by over 2 eV, so levels may lie further from one edge or both than is given, and one just inside the true gap may be missed. The edges' error also passes into the formation energies of charged states, and of those with a shallow or localised carrier.", "The chemical potentials rest on energies at 0 K in r²SCAN, by our DFT code, of the elements, the host and any competing phases, each relaxed within its symmetry and searched for lower magnetic states in small cells. Those phases were picked from lists of known and predicted crystals by earlier calculations and learned potentials' estimates, so one may have been missed. Unmeasured cells that seem to be only the host with a little of the guest weren't counted.", "The potentials depend on a compound of which our lists have no measured structure. If it isn't really so stable, the defect would usually cost less.", "Between the charges +1 and −1 this Br's Bader charge changes by only 0.03 e, so the carriers that make that difference probably lie mostly on the host's atoms.", "Between the charges −1 and −2 this Br's Bader charge changes by only 0.01 e, so the carriers that make that difference probably lie mostly on the host's atoms.", "Between the charges −2 and −3 this Br's Bader charge changes by only 0.01 e, so the carriers that make that difference probably lie mostly on the host's atoms."], "on HSE06": ["Our DFT code then relaxed the perfect cell and six of the defect's structures in HSE06, on the same lattice. The perfect cell's atoms moved by up to 0.01 Å, which gained 0.02 eV, and the defect's structures were given the same moves beforehand. The valence-band top and the gap of 6.64 eV are HSE06's by our DFT code for the crystal's own cell, whose atoms were relaxed likewise, but on a k-mesh and with its symmetry kept. That hardly changed the gap.", "The study in r²SCAN has these doubts. At a charge of 0 the electron is loosely trapped. In our tests such ones came out up to 1.1 eV deeper than in HSE06, so that charge's energy and levels aren't settled. A charge more negative than −1 would be unusual for this defect, and isn't counted. Its last electrons may be trapped on the host's atoms beside it. Whether a charge more negative than −1 is stable isn't known, since that turns on an energy that this method can't give. The hybrid started only from its structures, so a level beside a charge of −2 isn't settled here either.", "At each structure's end our DFT code searched for a lower electronic state, with the net spin free. The atoms were held in that search, so it can miss a state that is lower only once they have moved. For the states that count it found none more than 0.03 eV lower.", "With r²SCAN, VASP also relaxed the states that are stable or nearly so in a larger supercell, of 132 atoms whose images lie 12.8 Å apart, and corrected them likewise. That changed their energies by −0.09 eV at +1, −0.09 eV at 0, +0.06 eV at −1, +0.16 eV at −2 and +0.34 eV at −3. HSE06 wasn't run in that cell, and its energies at those charges are given the same changes. A still larger cell might move a level by up to as much again, either way. Any other charge takes the change of the nearest one that was repeated without a trapped carrier. Where its own electron is spread and not trapped, that state takes the change of the one without it.", "As the Fermi level rises through the gap, the defect's charge seems to go from +1 to 0, then −1, then −2, then −3. (+1/0) lies 5.57 eV above the valence-band top and 1.07 eV below the conduction-band bottom. (0/−1) lies 5.94 eV above the valence-band top and 0.70 eV below the conduction-band bottom. (−1/−2) isn't settled, and came out 6.13 eV above the valence-band top and 0.51 eV below the conduction-band bottom. (−2/−3) isn't settled, and came out 6.30 eV above the valence-band top and 0.34 eV below the conduction-band bottom.", "Counting from the valence-band top, the study from r²SCAN's energies, in the same gap, has (+1/0) at 5.36 eV; (0/−1) unsettled at 6.07 eV; (−1/−2) at 6.08 eV; (−2/−3) at 6.28 eV. That study's energy at a charge of 0 isn't plain r²SCAN's, whose self-interaction tends to spread a carrier. The trapped electron's energy is taken from its orbital, as calculated in the same structure without that carrier. Not all of that study's levels are settled.", "At a charge of +1, it has 4 Y at 2.61 to 2.83 Å, 3 F at 2.69 to 2.72 Å and 3 O at 2.98 to 3.02 Å, where O had 4 Y at 2.26 Å, 3 F at 2.72 Å and 3 O at 2.78 Å, and lies 0.4 Å off the site.", "The defect's own relaxation in HSE06 gained 0.00 eV at +1, 0.01 eV at 0, 0.01 eV at −1, 0.02 eV at −2 and 0.02 eV at −3. With self-interaction taken out, the study in r²SCAN traps an electron 1.28 eV from the conduction-band bottom, at a charge of 0. Methods can differ by half an eV or more on such a carrier, even on one structure.", "At a charge of 0 the defect can capture a hole from the valence-band top, which frees 5.57 eV. The atoms then move, by 2.6 amu^½ Å in mass-weighted distance, and give 1.21 eV to phonons, so the emission peaks at 4.36 eV. Of that relaxation, 0.28 eV is the correction for the cell's size, mostly for the ions' polarisation beyond it. The motion and its forces are only those within the cell. By the forces that set off that motion, the phonons' mean energy is 58 meV, and so the Huang–Rhys factor is 21. That makes the band 0.62 eV wide at half its height in the cold, and 0.69 eV at 300 K. The two states' parabolas cross 3.9 eV up, which is the classical barrier to capture without light. Any error in HSE06's gap passes into these energies. Stiff modes rule the phonons' mean energy, so the Huang–Rhys factor is a lower bound. This hybrid's light, as it's calculated here, wasn't checked against measurement.", "In the study in r²SCAN, the last electron at a charge of −1 is bound hardly more deeply, if at all, than one that traps itself in the perfect crystal, which gains perhaps 0.66 eV with its self-interaction avoided. So it may belong or pass to the host, and that charge may not be stable. HSE06 often makes so wide a gap too narrow, by a few tenths of an eV or, in the widest, by over 2 eV, so levels may lie further from one edge or both than is given, and one just inside the true gap may be missed."], "on DD-RSH-CAM": ["Our DFT code then relaxed the perfect cell and six of the defect's structures in DD-RSH-CAM, on the same lattice. The perfect cell's atoms moved by up to 0.01 Å, which gained 0.02 eV, and the defect's structures were given the same moves beforehand. The valence-band top and the gap of 8.52 eV are DD-RSH-CAM's by our DFT code for the crystal's own cell, whose atoms were relaxed likewise, but on a k-mesh and with its symmetry kept. That hardly changed the gap. DD-RSH-CAM's share of exact exchange falls from 100% at short range to 31% at long range, which is the inverse of the crystal's electronic permittivity, and is half way between at 0.3 Å.", "The study in r²SCAN has these doubts. At a charge of 0 the electron is loosely trapped. In our tests such ones came out up to 1.1 eV deeper than in HSE06, so that charge's energy and levels aren't settled. A charge more negative than −1 would be unusual for this defect, and isn't counted. Its last electrons may be trapped on the host's atoms beside it. Whether a charge more negative than −1 is stable isn't known, since that turns on an energy that this method can't give. The hybrid started only from its structures, so a level beside a charge of −2 isn't settled here either.", "At each structure's end our DFT code searched for a lower electronic state, with the net spin free. The atoms were held in that search, so it can miss a state that is lower only once they have moved. For the states that count it found none more than 0.03 eV lower.", "With r²SCAN, VASP also relaxed the states that are stable or nearly so in a larger supercell, of 132 atoms whose images lie 12.8 Å apart, and corrected them likewise. That changed their energies by −0.09 eV at +1, −0.09 eV at 0, +0.06 eV at −1, +0.16 eV at −2 and +0.34 eV at −3. DD-RSH-CAM wasn't run in that cell, and its energies at those charges are given the same changes. A still larger cell might move a level by up to as much again, either way. Any other charge takes the change of the nearest one that was repeated without a trapped carrier. Where its own electron is spread and not trapped, that state takes the change of the one without it.", "As the Fermi level rises through the gap, the defect's charge seems to go from +1 to 0, then −1, then −2, then −3. (+1/0) lies 6.82 eV above the valence-band top and 1.70 eV below the conduction-band bottom. (0/−1) lies 7.23 eV above the valence-band top and 1.29 eV below the conduction-band bottom. (−1/−2) isn't settled, and came out 7.41 eV above the valence-band top and 1.12 eV below the conduction-band bottom. (−2/−3) isn't settled, and came out 7.56 eV above the valence-band top and 0.96 eV below the conduction-band bottom.", "Counting from the valence-band top, the study from r²SCAN's energies, in HSE06's gap of 6.6 eV, has (+1/0) at 5.36 eV; (0/−1) unsettled at 6.07 eV; (−1/−2) at 6.08 eV; (−2/−3) at 6.28 eV. That puts (+1/0) 1.28 eV, (−1/−2) 0.56 eV and (−2/−3) 0.36 eV below HSE06's conduction-band bottom. That study's energy at a charge of 0 isn't plain r²SCAN's, whose self-interaction tends to spread a carrier. The trapped electron's energy is taken from its orbital, as calculated in the same structure without that carrier. Not all of that study's levels are settled.", "At a charge of +1, it has 4 Y at 2.61 to 2.85 Å, 3 F at 2.71 to 2.74 Å and 3 O at 2.99 to 3.03 Å, where O had 4 Y at 2.26 Å, 3 F at 2.72 Å and 3 O at 2.77 Å, and lies 0.4 Å off the site. At a charge of −2, with one unpaired electron and 44% of the atoms' spin on three Y, it has 4 Y at 2.65 to 2.91 Å, 3 F at 2.69 to 2.76 Å and 3 O at 2.95 to 3.08 Å, where O had 4 Y at 2.26 Å, 3 F at 2.72 Å and 3 O at 2.77 Å, and lies 0.5 Å off the site. At a charge of −3, it has 4 Y at 2.66 to 2.94 Å, 3 F at 2.68 to 2.78 Å and 3 O at 2.96 to 3.10 Å, where O had 4 Y at 2.26 Å, 3 F at 2.72 Å and 3 O at 2.77 Å, and lies 0.5 Å off the site.", "The defect's own relaxation in DD-RSH-CAM gained 0.02 eV at +1, 0.03 eV at 0, 0.05 eV at −1, 0.06 eV at −2 and 0.06 eV at −3. With self-interaction taken out, the study in r²SCAN traps an electron 1.28 eV from the conduction-band bottom, at a charge of 0. Methods can differ by half an eV or more on such a carrier, even on one structure.", "At a charge of 0 the defect can capture a hole from the valence-band top, which frees 6.82 eV. The atoms then move, by 2.7 amu^½ Å in mass-weighted distance, and give 1.24 eV to phonons, so the emission peaks at 5.58 eV. Of that relaxation, 0.28 eV is the correction for the cell's size, mostly for the ions' polarisation beyond it. The motion and its forces are only those within the cell. By the forces that set off that motion, the phonons' mean energy is 60 meV, and so the Huang–Rhys factor is 21. That makes the band 0.64 eV wide at half its height in the cold, and 0.71 eV at 300 K. The two states' parabolas cross 6.3 eV up, which is the classical barrier to capture without light. Any error in DD-RSH-CAM's gap passes into these energies. Stiff modes rule the phonons' mean energy, so the Huang–Rhys factor is a lower bound. This hybrid's light, as it's calculated here, wasn't checked against measurement.", "In the study in r²SCAN, the last electron at a charge of −1 is bound hardly more deeply, if at all, than one that traps itself in the perfect crystal, which gains perhaps 0.66 eV with its self-interaction avoided. So it may belong or pass to the host, and that charge may not be stable. In our tests on oxides of Zn, Cd or main-group metals, DD-RSH-CAM's gap was usually wider than the measured one, in nine of them by 0.7 eV on average. So this gap may be too wide, and levels may lie nearer one edge or both than is given."]}, "run_times": ["HSE06 single point, with a search for lower states, in our DFT code, 2 runs (66 atoms): 199 to 251 s each on 8 vCPUs (AMD EPYC, Intel Xeon).", "HSE06 relaxation, with a search for lower states, in our DFT code, 7 runs (66 atoms): 174 to 820 s each on 8 vCPUs (AMD EPYC, Intel Xeon).", "HSE06 band edges of the host in our DFT code (6 atoms): 12 s on 16 vCPUs (AMD EPYC).", "HSE06 relaxation of the host's own cell in our DFT code (6 atoms): 43 s on 8 vCPUs (AMD EPYC).", "HSE06 band edges of the host in our DFT code (6 atoms): 22 s on 8 vCPUs (AMD EPYC).", "DD-RSH-CAM single point, with a search for lower states, in our DFT code, 2 runs (66 atoms): 230 to 415 s each on 8 vCPUs (AMD EPYC, Intel Xeon).", "DD-RSH-CAM relaxation, with a search for lower states, in our DFT code, 7 runs (66 atoms): 368 to 3,019 s each on 8 vCPUs (AMD EPYC, Intel Xeon).", "DD-RSH-CAM band edges of the host in our DFT code (6 atoms): 27 s on 16 vCPUs (AMD EPYC).", "DD-RSH-CAM relaxation of the host's own cell in our DFT code (6 atoms): 59 s on 8 vCPUs (AMD EPYC).", "DD-RSH-CAM band edges of the host in our DFT code (6 atoms): 104 s on 8 vCPUs (Intel Xeon).", "HSE06 single point of a reference in our DFT code, 2 runs (2 to 4 atoms): 10 to 15 s each on 8 vCPUs (AMD EPYC).", "r²SCAN single point, with a search for lower states, in our DFT code, 6 runs (66 atoms): 31 to 204 s each on 8 vCPUs (AMD EPYC, Intel Xeon).", "r²SCAN single point of a reference in our DFT code, 2 runs (2 to 4 atoms): 4 to 12 s each on 8 vCPUs (AMD EPYC, Intel Xeon).", "G₀W₀ of the host in our DFT code (6 atoms): 42 s on 16 vCPUs (AMD EPYC).", "G₀W₀ of a doped supercell in our DFT code (66 atoms): 88 s on 16 vCPUs (Intel Xeon)."]}